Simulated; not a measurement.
{"formula": "Hf6PdSn2", "space_group": "P-62m", "property": "Mössbauer parameters", "of": {"nucleus": "119Sn"}, "method": {"name": "r²SCAN", "program": "dft", "known_error": "In our tests its isomer shifts missed 27 measured ones by 0.12 mm/s on average, and its splittings were typically a quarter off, and too large for tin(II)."}, "notes": ["The parameters are for atoms at rest. Velocities are for the γ ray of 23.87 keV. The splitting has the sign of eQVzz, for the excited level's tabulated quadrupole moment Q of −132 mb (Stone, IAEA, INDC(NDS)-0833, 2021).", "The isomer shift is against CaSnO₃ or SnO₂, from the density at the nucleus by a straight line that is fitted to the measured shifts of 27 sites. How well it ranks similar crystals hasn't been tested.", "Spin–orbit coupling is left out, which can move the gradients at and beside Hf and Sn. In our tests it moved some heavy elements' by next to nothing, and Bi's in Bi₂Se₃ by over half."], "structure": {"cell": {"a": 7.94, "c": 3.495}, "sites": [["Hf", "3f", 0.398, 0, 0], ["Hf", "3g", 0.7444, 0, 0.5], ["Pd", "1a", 0, 0, 0], ["Sn", "2d", "1/3", "2/3", 0.5]], "relaxed_in": "r²SCAN", "starting_structure": "a calculated one from the Alexandria database"}, "values": {"sites": {"Sn": {"isomer_shift_mm_per_s": 1.64, "quadrupole_splitting_mm_per_s": -1.1, "Vzz_1e21_V_per_m2": 13.3, "asymmetry": 0, "Vzz_axis": "along c"}}}, "ground_state": {"method": "r²SCAN", "program": "dft", "energy_above_hull_meV_per_atom": 0, "magnetic_order": "none"}, "notes_on_the_results": {"notes": ["By Löwdin's projections, Sn's valence shell holds 1.28 s and 3.12 p electrons, of which the p orbital along the axis of Vzz holds 0.93 electrons, and the two across it 1.10 each on average. These counts move charge from anions to cations, so they compare only between sites with like neighbours, and to about 0.03 electron. In our tests an imbalance of under 0.2 electron followed the gradient poorly. In a few test crystals an s electron was worth about +3.6 mm/s of shift, and a p electron −0.4."]}, "run_times": {"this_property": ["r²SCAN single point with electric field gradients (9 atoms, 2,783 k-points): 47 s on 16 vCPUs (AMD EPYC).", "r²SCAN single point with electric field gradients (9 atoms, 1,152 k-points): 80 s on 4 vCPUs (AMD EPYC).", "r²SCAN single point (9 atoms, 686 k-points): 79 s on 4 vCPUs (AMD EPYC).", "Together these used 23 vCPU-minutes."]}}